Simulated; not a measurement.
{"formula": "Rh2Zn2B", "space_group": "P4/mbm", "property": "optical response and colour of a metal", "method": {"name": "r²SCAN", "program": "dft", "known_error": "In our tests on 21 metals, its reflectance near 633 nm missed the measured one by 4 percentage points in the median, but by 19 to 28 in copper, TiN and AuAl₂, and in an earlier test by 38 in VN."}, "notes": ["The spectrum is that of independent particles, without local fields or spin–orbit coupling. The free electrons' damping isn't calculated, but taken as 0.1 eV. The transitions between bands are smeared by 0.1 eV, and their lifetimes, which would smooth peaks and dips, are left out.", "A reflectance is a flat surface's at normal incidence, and the colour is that of its mirror reflection in daylight. They and ε are means over polarisations. The film is free-standing and has that mean ε, and the sunlight is AM1.5G. The sphere is far smaller than the wavelength, and a value for a range is a mean over photon energy.", "The lowest plasmon is taken as the first energy at which ε₁ rises through zero with an ε₂ under 2, or under 5 if that zero is sharp. The strongest peak of energy loss can lie far higher."], "structure": {"cell": {"a": 5.644, "c": 4.066}, "sites": [["Rh", "4g", 0.1655, 0.6655, 0], ["Zn", "4h", 0.346, 0.846, 0.5], ["B", "2a", 0, 0, 0]], "relaxed_in": "r²SCAN", "starting_structure": "a calculated one from the Alexandria database"}, "values": {"unscreened_plasma_energy_of_free_electrons_eV": 4.93, "least_unscreened_plasma_energy_over_polarisations_eV": 2.91, "polarisation_of_plasmon_and_onset": "along c", "lowest_plasmon_eV": 3.27, "interband_onset_eV": null, "width_of_clear_window_above_plasmon_eV": 0.0, "reflectance_percent": {"450 nm": 51, "550 nm": 63, "633 nm": 59, "650 nm": 58}, "permittivity_at_633_nm": {"ε1": 11, "ε2": 11}, "interband_ε2": {"0.5 eV": 12, "0.75 eV": 9.0, "1 eV": 10, "1.25 eV": 16, "1.5 eV": 13, "2 eV": 13, "3 eV": 12, "5 eV": 9.2}, "colour_CIELAB": {"L*": 82, "a*": -3, "b*": 9, "C*": 10}, "sunlight_absorbed_by_an_opaque_piece_percent": 46, "daylight_through_a_10_nm_film_percent": 27, "width_of_hyperbolic_range_eV": 0.65, "absorption_of_a_small_sphere_in_water_um2_per_um3": {"400 to 700 nm": 20, "700 to 1350 nm": 3.1}, "mean_interband_ε2_from_800_to_2500_nm": 12}, "ground_state": {"method": "r²SCAN", "program": "dft", "energy_above_hull_meV_per_atom": 41, "magnetic_order": "none"}, "notes_on_the_results": {"notes": ["The free electrons' plasma energy is 4.93 eV (2.9 across c and 7.5 along c). The plasmon is given for light polarised along c, where the crystal conducts best. With the transitions between bands, the lowest plasmon lies at 3.27 eV, where that polarisation's ε₁ rises through zero and ε₂, with the free electrons' part, is 3.2. With such a loss a zero counts only if its width is under a fifth of its energy, and this one's width is 0.62 eV. By axis, the lowest plasmons are: none under 8 eV (a zero at 0.68 eV is too damped) across c and 3.27 eV along c.", "Up to 8 eV, the mean ε₂ of the transitions between bands has local peaks of 16 at 1.3 eV and 20 at 2.2 eV. For light polarised along c, the ε₂ of the transitions between bands is already over 1 at 0.3 eV, the lowest energy that is looked at, so no onset is given. It is over 1 at the plasmon, so no clear window, in which it would stay under 1, opens there.", "At 633 nm, by axis, ε is 25 + 13i across c and −17 + 8.8i along c. Depending on the polarisation, it reflects 47% across c and 82% along c, a contrast of 35 points.", "Between 0.5 and 5 eV, a small sphere of it in water absorbs with its most prominent peak at 2.97 eV, where its cross-section for each volume is 43 μm² per μm³ and ε is −3.0 + 3.1i for the polarisation that absorbs most. The sphere's plasmon needs ε₁ near −3.5 and a small ε₂.", "From 1.44 eV to 2.09 eV the crystal is hyperbolic: ε₁ is negative for one polarisation and positive for another, and in both larger in size than ε₂. The loss matters least at 1.95 eV, where ε is 24 + 12i across c and −18 + 8.9i along c. Its lower end is set by the negative ε₁, and just beyond it ε is −30 + 30i along c. Its upper end is set by the positive ε₁, and just beyond it ε is 23 + 24i across c.", "The remaining notes are on the crystal's structure and ground state.", "The crystal lies 41 meV per atom above another structure of this formula, one built by analogy with a form of Ir₂Zn₂B, in space group Cmcm."]}, "run_times": {"this_property": ["r²SCAN single point with independent-particle optics (10 atoms, 448 k-points, 112-point k-mesh for the optics, 126 bands, k·p interpolation between the k-points): 1.9 min on 4 vCPUs (Intel Xeon)."]}}